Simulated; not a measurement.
{"formula": "C10H20Cl3NbO2", "space_group": "P-1", "property": "relaxed structure and formation energy", "method": {"name": "r²SCAN+rVV10", "program": "dft", "known_error": "On molecular and organic crystals with hydrogen in our tests, none with a Hubbard U, it put 14 formation energies 0.1 eV per atom below their measured enthalpies, and made volumes 5% too small, on average. Its competing phases and elements may have used any of our builds. Put on one zero, their energies agreed within 0.13 meV per atom in nine of ten, but about one magnetic run in fifty ended in another state."}, "notes": ["The hull is built from a list of measured and predicted phases of these elements, in the same method. Most of those were relaxed by a learned potential and then loosely by DFT, which in a few left the potential's cell as it was.", "In our tests the cohesive energies of 22 transition metals missed by 0.4 eV per atom on average, and a compound carries its elements' errors in proportion.", "The formation energy leaves out zero-point energy, which matters with so much hydrogen.", "The cohesive energy is relative to free atoms, and not to free molecules.", "An organic compound can lie far above the hull and still keep, since its bonds change only over high barriers.", "The groups are judged by their atoms' distances, and leave out bonds to metals.", "A label such as H1 counts that element's sites, in the structure's order.", "The formation energy is relative to bcc Nb, H₂ molecules, graphite, O₂ molecules and Cl₂ molecules.", "Our list of phases has no other structure of this formula, so none was compared.", "In a crystal of molecules, the gap in r²SCAN+rVV10 was typically 35 to 45% narrower than by G₀W₀ in our tests."], "structure": {"cell": {"a": 6.917, "b": 7.214, "c": 15.047, "alpha": 80.56, "beta": 76.85, "gamma": 72.51}, "sites": [["Nb", "2i", 0.0037, 0.231, 0.2161], ["H", "2i", 0.0062, 0.5737, 0.5771], ["H", "2i", 0.0572, 0.0388, 0.9285], ["H", "2i", 0.0894, 0.7505, 0.3419], ["H", "2i", 0.1716, 0.1174, 0.5174], ["H", "2i", 0.1484, 0.3782, 0.9367], ["H", "2i", 0.2328, 0.4249, 0.3539], ["H", "2i", 0.1828, 0.8121, 0.4871], ["H", "2i", 0.2519, 0.0536, 0.6565], ["H", "2i", 0.2602, 0.3224, 0.5201], ["H", "2i", 0.2782, 0.2163, 0.7283], ["H", "2i", 0.3058, 0.0723, 0.8788], ["H", "2i", 0.3059, 0.4374, 0.9998], ["H", "2i", 0.3291, 0.7589, 0.9833], ["H", "2i", 0.3301, 0.7586, 0.281], ["H", "2i", 0.4107, 0.138, 0.4498], ["H", "2i", 0.3561, 0.6007, 0.4401], ["H", "2i", 0.4007, 0.3994, 0.8807], ["H", "2i", 0.4518, 0.9739, 0.7218], ["H", "2i", 0.4549, 0.7185, 0.8677], ["H", "2i", 0.428, 0.8195, 0.4238], ["C", "2i", 0.112, 0.2069, 0.3353], ["C", "2i", 0.1449, 0.3285, 0.397], ["C", "2i", 0.1346, 0.0305, 0.3148], ["C", "2i", 0.2031, 0.9814, 0.883], ["C", "2i", 0.2527, 0.2199, 0.4758], ["C", "2i", 0.2129, 0.8182, 0.3394], ["C", "2i", 0.2644, 0.4541, 0.9327], ["C", "2i", 0.2941, 0.0643, 0.7203], ["C", "2i", 0.306, 0.7729, 0.9127], ["C", "2i", 0.2992, 0.7593, 0.4278], ["O", "2i", 0.1531, -0.0082, 0.7936], ["O", "2i", 0.1714, 0.6578, 0.9082], ["Cl", "2i", 0.1319, 0.5146, 0.1745], ["Cl", "2i", 0.2753, 0.0518, 0.1034], ["Cl", "2i", 0.3325, 0.6057, 0.7029]], "relaxed_in": "r²SCAN+rVV10", "before_relaxation": {"source": "a measured one from the Crystallography Open Database", "space_group": "P-1", "cell": {"a": 6.977, "b": 7.289, "c": 15.488, "alpha": 79.06, "beta": 78.26, "gamma": 71.29}, "sites": [["Nb", "2i", 0.0119, 0.2157, 0.2125], ["H", "2i", 0.0058, 0.6078, 0.587], ["H", "2i", 0.0666, 0.0354, 0.9264], ["H", "2i", 0.1323, 0.7358, 0.3373], ["H", "2i", 0.1555, 0.1181, 0.5095], ["H", "2i", 0.1693, 0.3877, 0.9293], ["H", "2i", 0.2133, 0.3982, 0.3583], ["H", "2i", 0.2218, 0.7788, 0.4685], ["H", "2i", 0.2275, 0.0869, 0.6683], ["H", "2i", 0.2365, 0.2995, 0.5107], ["H", "2i", 0.2632, 0.2136, 0.7341], ["H", "2i", 0.2818, 0.0705, 0.8811], ["H", "2i", 0.2881, 0.4396, 0.9952], ["H", "2i", 0.3239, 0.7641, 0.9759], ["H", "2i", 0.3498, 0.7518, 0.2844], ["H", "2i", 0.3744, 0.1261, 0.455], ["H", "2i", 0.3821, 0.5913, 0.4285], ["H", "2i", 0.3906, 0.418, 0.8939], ["H", "2i", 0.4124, 0.9973, 0.7249], ["H", "2i", 0.431, 0.7362, 0.8757], ["H", "2i", 0.4403, 0.7911, 0.4152], ["C", "2i", 0.1167, 0.1858, 0.3309], ["C", "2i", 0.1335, 0.3111, 0.3924], ["C", "2i", 0.151, 0.012, 0.3108], ["C", "2i", 0.1916, 0.99, 0.8843], ["C", "2i", 0.2327, 0.205, 0.474], ["C", "2i", 0.2393, 0.7985, 0.3332], ["C", "2i", 0.2627, 0.461, 0.9344], ["C", "2i", 0.2722, 0.0821, 0.7254], ["C", "2i", 0.2987, 0.7807, 0.9145], ["C", "2i", 0.3299, 0.7329, 0.4196], ["O", "2i", 0.1383, 0.0037, 0.7966], ["O", "2i", 0.1668, 0.6672, 0.9087], ["Cl", "2i", 0.1362, 0.4951, 0.1738], ["Cl", "2i", 0.2815, 0.0413, 0.106], ["Cl", "2i", 0.3192, 0.6227, 0.7111]]}}, "values": {"formation_energy_eV_per_atom": -0.376, "energy_above_hull_meV_per_atom": 153, "cohesive_energy_eV_per_atom": 4.27, "band_gap_eV": 2.37, "gap_is_direct": true, "least_direct_gap_eV": 2.37, "density_g_per_cm3": 1.78, "volume_Å3_per_atom": 9.63, "magnetic_order": "none", "covalent_groups_of_non_metals_per_formula_unit": {"C6H10": 1, "C4H10O2": 1}, "dimensions_of_bonding": 0, "is_polar": false, "nearest_neighbours_Å": {"H–C": 1.09, "C–C": 1.31, "C–O": 1.44, "Nb–C": 2.06, "Nb–Cl": 2.4}, "neighbours": {"Nb": "2 C at 2.06 Å, 2 O at 2.23 and 2.36 Å and 3 Cl (1 at 2.40, 1 at 2.41 and 1 at 2.43 Å)", "H1, H2, H3, H4, H5, H6, H7, H8, H9, H10, H11, H12, H13, H14, H15, H16, H17, H18, H19 and H20": "1 C at 1.09 to 1.10 Å", "C1 and C3": "2 C (1 at 1.31 and 1 at 1.47 to 1.48 Å) (146 to 148° apart) and 1 Nb at 2.06 Å", "C2 and C6": "2 H at 1.10 Å (103 to 105° apart) and 2 C at 1.47 to 1.53 Å (C–C–C 116°)", "C4 and C9": "2 H at 1.09 to 1.10 Å (109 to 110° apart), 1 O at 1.44 to 1.45 Å and 1 C at 1.50 Å (O–C–C 108 to 109°)", "C5 and C10": "3 H at 1.09 Å and 1 C at 1.52 to 1.53 Å", "C7 and C8": "3 H at 1.09 Å and 1 O at 1.44 Å", "O1 and O2": "2 C at 1.44 to 1.45 Å (110 to 113° apart) and 1 Nb at 2.23 to 2.36 Å", "Cl1, Cl2 and Cl3": "1 Nb at 2.40 to 2.43 Å"}, "lowest_mixture_of_other_formulas": [{"formula": "CH4", "space_group": "I-43m", "share_of_atoms": 0.625, "formation_energy_eV_per_atom": -0.258, "structure_is_from": "the Materials Project"}, {"formula": "NbOCl3·H2O", "space_group": "P2_1/m", "share_of_atoms": 0.222, "formation_energy_eV_per_atom": -1.659, "structure_is_from": "our own calculations"}, {"formula": "C", "share_of_atoms": 0.153}], "energy_above_that_mixture_meV_per_atom": 153}, "measured": ["Measured at 123 K: a = 6.977 Å, b = 7.289 Å, c = 15.488 Å, α = 79.06°, β = 78.26° and γ = 71.29° (Journal of the American Chemical Society, 2009; COD 4104218). The relaxed volume is 4.2% smaller. In the measured cell, the relaxed fractional coordinates put every atom but H within 0.27 Å of its measured place, and every H within 0.41 Å. A measured place of H is often rough, above all where it was found with X-rays, which hardly see H and put it too near the atom that it is bonded to."], "notes_on_the_results": {"notes": ["DFT reaches this structure both by itself and after a learned potential has taken the relaxation's first steps. No distortion of lower symmetry was looked for, except any that an order of spins or orbitals brings, so the crystal may be unstable against one.", "The strongest bonds, judged by their lengths, form separate NbH₂₀C₁₀O₂Cl₃ groups, and the shortest contact between those is H–H at 2.16 Å. Between atoms other than H it is C–Cl at 3.44 Å.", "No moments survive from a start with parallel spins.", "The band gap is direct, at the zone-boundary point k = (0, 0, 0.5). Here k is in the reciprocal axes of the conventional cell."]}, "run_times": {"relaxation_and_ground_state": ["The learned potential PET-MAD, first guess at the structure, which DFT may not use (72 atoms): 41 s on 4 vCPUs (AMD EPYC).", "r²SCAN+rVV10 single point, 2 runs (72 atoms, spin-polarised): 23 s (16 k-points) and 25 s (18 k-points) on 16 vCPUs (Intel Xeon).", "r²SCAN+rVV10 relaxation, 4 runs (72 atoms): from 25 s (12 k-points, 10 steps) to 53 s (18 k-points, 12 steps) on 16 vCPUs (Intel Xeon), summing to 2.4 min.", "r²SCAN+rVV10 single point with band energies, 2 runs (72 atoms, 18 k-points): 14 s (bands at 15 k-points) and 42 s (bands at 70 k-points) on 16 vCPUs (Intel Xeon).", "Together these used 69 vCPU-minutes."]}}